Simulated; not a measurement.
{"formula": "MgNiMnF6", "space_group": "P-31c", "property": "relaxed structure and formation energy", "method": {"name": "r²SCAN+U (U = 2.4 eV on Ni and 1.7 eV on Mn)", "program": "dft", "known_error": "On oxides and halides with a U in our tests, it missed measured formation enthalpies by 0.03 eV per atom and volumes by 1% on average. Its competing phases and elements may have used any of our builds. Put on one zero, their energies agreed within 0.13 meV per atom in nine of ten, but about one magnetic run in fifty ended in another state."}, "notes": ["A learned potential took the relaxation's first steps, and DFT finished it. No distortion of lower symmetry was looked for, except any that an order of spins or orbitals brings, so the crystal may be unstable against one.", "The hull is built from a list of measured and predicted phases of these elements, in the same method. Most of those were relaxed by a learned potential and then loosely by DFT, which in a few left the potential's cell as it was.", "The energies of the metals with a U, and of O₂, F₂ and Cl₂, each have a shift that is fitted to measured formation enthalpies.", "In our tests on fluorides of Cr and Co, the method favoured the metal's higher valence by about 0.2 eV per metal atom, which bears on the energy above the hull.", "Through its 6 F, Mg shares edges with 3 Ni, and corners with 6 Mn. Through its 6 F, Ni shares edges with 3 Mg, and corners with 6 Mn. Through its 6 F, Mn shares corners with 6 Mg and 6 Ni.", "The formation energy is relative to hcp Mg, Ni's fitted energy, Mn's fitted energy and F₂'s fitted energy.", "Our list of phases has no other structure of this formula, so none was compared.", "In our tests on five chlorides and bromides, the gap in r²SCAN with a U was up to 1.5 eV too narrow. We have tested no fluoride, whose gap may be several eV too narrow.", "r²SCAN+U can choose the wrong magnetic order, or give one to a crystal that really has none."], "values": {"formation_energy_eV_per_atom": -3.022, "energy_above_hull_meV_per_atom": 15, "band_gap_eV": 4.13, "gap_is_direct": false, "least_direct_gap_eV": 4.14, "density_g_per_cm3": 4.01, "volume_Å3_per_atom": 11.6, "magnetic_order": "ferrimagnetic", "kind_of_order_is_decided_in_this_method": true, "net_moment_μB_per_formula_unit": 3.0, "dimensions_of_bonding": 3, "is_polar": false, "nearest_neighbours_Å": {"Mg–F": 1.98, "Ni–F": 2.01, "Mn–F": 2.15}, "neighbours": {"Mg": "6 F at 1.98 Å [MgF₆ octahedron, angles 85 to 94°]", "Ni": "6 F at 2.01 Å [NiF₆ octahedron, angles 83 to 94°]", "Mn": "6 F at 2.15 Å [MnF₆ octahedron]", "F": "1 Mg at 1.98 Å, 1 Ni at 2.01 Å and 1 Mn at 2.15 Å"}, "shortest_distances_of_other_pairs_Å": {"Mg–Ni": 2.96, "Mg–Mn": 3.74, "Ni–Mn": 3.74}, "lowest_mixture_of_other_formulas": [{"formula": "MgF2", "space_group": "P4_2/mnm", "share_of_atoms": 0.333, "formation_energy_eV_per_atom": -3.849, "structure_is_from": "the Materials Project"}, {"formula": "MnF2", "space_group": "P4_2/mnm", "share_of_atoms": 0.333, "formation_energy_eV_per_atom": -2.953, "structure_is_from": "the Materials Project"}, {"formula": "NiF2", "space_group": "P4_2/mnm", "share_of_atoms": 0.333, "formation_energy_eV_per_atom": -2.309, "structure_is_from": "the Materials Project"}], "energy_above_that_mixture_meV_per_atom": 15}, "structure": {"cell": {"a": 5.13, "c": 9.163}, "sites": [["Mg", "2c", "1/3", "2/3", 0.25], ["Ni", "2d", "2/3", "1/3", 0.25], ["Mn", "2b", 0, 0, 0], ["F", "12i", 0.0037, 0.3458, 0.1333]], "relaxed_in": "r²SCAN+U (U = 2.4 eV on Ni and 1.7 eV on Mn)", "before_relaxation": {"source": "a calculated one from the Alexandria database", "space_group": "P-31c", "cell": {"a": 5.197, "c": 9.268}, "sites": [["Mg", "2c", "1/3", "2/3", 0.25], ["Ni", "2d", "2/3", "1/3", 0.25], ["Mn", "2b", 0, 0, 0], ["F", "12i", 0.003, 0.3453, 0.1336]]}}, "notes_on_the_results": {"notes": ["Occupations of the d shells' natural orbitals, out of 1 for each spin, with U = 1.7 eV on Mn and 2.4 eV on Ni: Ni, majority 1.00 × 5 and minority 1.00 × 3, 0.11 × 2; Mn, majority 1.00 × 3, 0.99 × 2 and minority 0.06 × 2, 0.02 × 3.", "The band gap is indirect, from Γ to a point near k = (0.46, −0.21, 0.33). Both edges of the gap belong to the majority spin. The least direct gap within one spin lies at a point near k = (0.49, −0.25, 0.34). Here k is in the reciprocal axes of the conventional cell."]}, "run_times": {"relaxation_and_ground_state": ["The learned potential PET-OMat, first guess at the structure, which DFT may not use (18 atoms): 10 s on 4 vCPUs (AMD EPYC).", "r²SCAN+U single point, 6 runs (18 atoms, 48 k-points, spin-polarised): from 9 s (light settings) to 14 s on 4 vCPUs (AMD EPYC), summing to 68 s.", "r²SCAN+U single point, 6 runs (spin-polarised): from 8 s (36 atoms, 24 k-points, light settings) to 11 s (18 atoms, 256 k-points) on 16 vCPUs (AMD EPYC), summing to 60 s.", "r²SCAN+U relaxation (18 atoms, 48 k-points, spin-polarised, 5 steps): 8 s on 16 vCPUs (AMD EPYC).", "r²SCAN+U single point with band energies, 2 runs (18 atoms, 256 k-points, spin-polarised): 13 s (bands at 34 k-points) and 15 s (bands at 53 k-points) on 16 vCPUs (AMD EPYC).", "Together these used 31 vCPU-minutes."]}}